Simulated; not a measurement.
{"title": "Cl₂ breaking its Cl–Cl bond, on bare TaC(100)", "sort": "an etchant's dissociation", "process": "chemical etching, by neutral molecules or atoms in a vacuum, with no ions, light or solvent", "equation": "the surface + Cl₂(g) → 2 Cl (each on 1 Ta)", "notation": "A star marks an atom that is bound to the rest of the solid, a dot a dangling bond, and (g) one molecule or atom in the gas.", "surface": "bare TaC(100).", "molecules": ["Cl₂, chlorine"], "series": [{"series": "A molecule breaks one of its bonds on a bare surface (the surface: bare TaC(100))", "what_changes": "the etchant", "here": "Cl₂"}, {"series": "A molecule breaks one of its bonds on a bare surface (the etchant: Cl₂)", "what_changes": "the surface and its site", "here": "bare TaC(100)"}], "method": {"slab": "The slab was cut from the bulk crystal, with 4 atomic layers. The lowest 2 are held at the bulk's places. For this record DFT relaxed all but the 52 held atoms of the slab's 104 (Ta₅₂C₅₂), in a periodic cell of 11.35 by 11.35 Å at 90° (1.29 nm²) that is 22.5 Å high.", "dft": "Plane-wave PAW DFT, with a cutoff of 510 eV (around which the plane waves fade out), a 4×4 mesh of k-points shifted from Γ by 0.5 and 0.5 of a step, Gaussian smearing of 0.2 eV and a dipole correction. Each gas is one molecule in a box, at the same cutoff. Structures were converged on r²SCAN+rVV10's own forces, to 0.03 eV/Å unless a doubt says otherwise, by our optimiser, in which a learned potential only chooses the next point. Each energy is then a single point with a search for lower electronic states, magnetic ones included. The values in rev-vdW-DF2 and RPBE are such single points on r²SCAN+rVV10's structures, and not those methods' own minima or saddles. RPBE has no dispersion term, so can put a state that dispersion binds, as it does a large adsorbed molecule, far too high.", "search": "Paths were searched with the potential PET-MAD (PET-MAD-S 1.6, learned from r²SCAN without spin), with D3(BJ) added. From 3 choices of reacting atoms it relaxed 80 poses with the bonds half made, tried to climb from 16 of them to saddles, and drove the bonds from 10 other starts, and found 10 paths, repeats included. The choices were of these sorts: with only Cl drawn to Ta; with Cl drawn to Ta and Cl to C; with Cl drawn to Ta and Cl to Ta. One of the lowest paths was then tried in DFT. A lower path, or another reaction altogether, may exist. Any barrier between the gas and the path's start wasn't searched for in DFT. Beside those counts, a second search from 40 new starts, with another learned potential, offered DFT no further path. The lowest product was sought from poses of the whole gas, and then by 377 relaxations in another learned potential, with the fragments set down at random sites or as in like cases' products. DFT relaxed 4 of the forms that those searches gave. The times that are listed leave out those searches' runs on the potentials.", "zero_point_terms": "They are harmonic, from the vibrations of 12 atoms at and around the reacting bonds, with all the others held.", "warnings": "The optimiser's points go through the program's interface for dynamics, which can warn of a trajectory's energy whenever the search jumps to an unrelated structure. A real change of electronic state at a given structure shows against its single point, and is then listed as a doubt."}, "known_errors": ["This sort of step hasn't been checked against measurements. Where 17 saddles from the same search were set against experiments, mostly for small molecules on silicon and metals, r²SCAN+rVV10's energy from the gas was off by 0.38 eV on average (70% of their mean size), and too low in 16. In a related check of 14 measured bonds of H, O, Cl and I atoms to metals, r²SCAN+rVV10 overbound by a mean 12% (28% in the four with a halogen), where RPBE erred by 5%.", "In a random 44 steps with a whole barrier, a harder search from another seed moved that by a mean 0.04 eV (3%), and lowered no highest saddle by over 0.05 eV, but in two it found only a barrier 0.3 or 0.5 eV (5 or 48%) higher. Of eight with a partial or stray path, it lowered one by 1.05 eV (75% of those barriers' mean). Of 11 with no barrier, it gave a saddle in one. ", "Energies are electronic ones, extrapolated to no smearing, with no zero-point, thermal or entropy terms and no spin–orbit coupling. They hold for this slab and coverage, and the slab's size wasn't varied for this case."], "reacting_bonds": {"mechanism_searched": "One Cl–Cl bond parts. The halves were drawn towards open atoms of the surface, but are free to end anywhere, or to part further.", "site_and_mechanism": "with Cl drawn to Ta and Cl to C", "bonds_to_break": ["Cl105–Cl106"], "pairs_that_the_search_drew_together": ["Ta79–Cl105", "C92–Cl106"]}, "outcome": "No barrier was found along this path. DFT followed it downhill to the reacted state. It starts 0.96 eV below the reactants apart, with the gas's nearest atom 3.6 Å from one of the surface's. The lowest product found is another form of 2 Cl (each on 1 Ta).", "values": [{"quantity": "barrier from the path's start to its end", "definition": "No saddle was found, in r²SCAN+rVV10. The other methods didn't test that.", "eV": {"r²SCAN+rVV10": 0.0}}, {"quantity": "reaction energy", "definition": "The energy of the path's end less that of the reactants apart. It's negative where the step releases energy. The product is the minimum in which this path ends, and may not be the lowest.", "eV": {"r²SCAN+rVV10": -5.33, "rev-vdW-DF2": -4.81, "RPBE": -4.22}, "agreement": "The slab's 2 methods with dispersion agree on the sign, and span 0.52 eV, or 10% of r²SCAN+rVV10's value. RPBE, without dispersion, has the same sign as r²SCAN+rVV10.", "zero_point_term_to_add_eV": {"r²SCAN+rVV10": 0.04}}, {"quantity": "reaction energy to the lowest product found", "definition": "The energy of the same bond's splitting, to the lowest product of a separate search over sites and conformers, which a learned potential proposed and DFT relaxed. No path to that product was calculated. This case's series take this value. In it Cl105 is bonded to Ta89; Cl106 is bonded to Ta83.", "eV": {"r²SCAN+rVV10": -5.44, "rev-vdW-DF2": -4.91, "RPBE": -4.38}, "agreement": "The slab's 2 methods with dispersion agree on the sign, and span 0.53 eV, or 10% of r²SCAN+rVV10's value. RPBE, without dispersion, has the same sign as r²SCAN+rVV10."}], "states": {"about": "All of these are r²SCAN+rVV10's, unless a key names another method. An atom's number is its place in the cell, and a bonded neighbour is any atom within about 1.3 times the sum of the covalent radii, which at a saddle can be a mere contact. Energies count from the surface before the step, with any arriving gas far away. Where a molecule has no bound empty level, its LUMO is a state of its box. A d band's centre is taken from 10 eV below the Fermi level to 5 eV above. The dipole is the whole cell's, and is positive where its positive end is on top.", "in_order": [{"state": "the surface before the step", "is": "a minimum", "bonded_neighbours_Å": {"Ta79": "C66 2.07, C104 2.23, C101 2.23, C92 2.23, C102 2.23", "C92": "Ta80 2.23, Ta83 2.23, Ta84 2.23, Ta79 2.23, Ta58 2.33"}, "bader_charges_e": {"Ta79": 1.97, "C92": -1.88}, "work_function_eV": 3.61, "d_band_centres_from_the_fermi_level_eV": {"Ta79": 0.15}, "dipole_e_Å": -0.22}, {"state": "the arriving gas", "is": "a molecule of Cl₂", "lengths_Å": {"Cl105–Cl106": 1.99}, "bonded_neighbours_Å": {"Cl105": "Cl106 1.99", "Cl106": "Cl105 1.99"}, "bader_charges_e": {"Cl105": 0.0, "Cl106": 0.0}, "homo_lumo_gap_eV": {"r²SCAN+rVV10": 3.47}}, {"state": "the path's start", "is": "no minimum, but the point from which DFT's free relaxation began, as the potential's search placed it", "energy_eV": -0.96, "lengths_Å": {"Cl105–Cl106": 2.63, "Ta79–Cl105": 3.63, "C92–Cl106": 4.09}}, {"state": "the path's end", "is": "a minimum", "energy_eV": -5.33, "lengths_Å": {"Cl105–Cl106": 3.48, "Ta79–Cl105": 2.37, "C92–Cl106": 3.42}, "bonded_neighbours_Å": {"Ta79": "C104 2.24, C101 2.24, C102 2.25, C92 2.25, C66 2.29, Cl105 2.37", "C92": "Ta84 2.23, Ta83 2.23, Ta80 2.25, Ta79 2.25, Ta58 2.26", "Cl105": "Ta79 2.37", "Cl106": "Ta80 2.37"}, "bader_charges_e": {"Ta79": 2.2, "C92": -1.82, "Cl105": -0.63, "Cl106": -0.63, "sum over the atoms from the gas": -1.26}, "work_function_eV": 4.56, "dipole_e_Å": -0.9, "other_bonds_since_the_reactants": "Ta80–Cl106 formed"}]}, "structures": {"about": "Positions in Å of the reacting groups and the atoms that hold them, with the vacuum along +z. The minima and saddles are r²SCAN+rVV10's. The slab is periodic in its plane, so two bonded atoms may be printed a cell apart.", "the path's start": "Ta58 11.77 9.17 10.42; C66 9.61 8.73 10.51; Ta79 9.61 8.72 12.65; Ta80 11.36 11.35 12.60; Ta83 12.23 6.98 12.56; Ta84 13.97 9.60 12.56; C92 11.79 9.16 12.71; C101 7.42 8.29 12.71; C102 9.17 10.92 12.72; C104 10.05 6.54 12.71; Cl105 9.61 8.51 16.27; Cl106 11.42 10.39 16.59", "the path's end": "Ta58 11.74 9.21 10.42; C66 9.61 8.73 10.50; Ta79 9.60 8.72 12.79; Ta80 11.36 11.37 12.79; Ta83 12.23 6.98 12.54; Ta84 13.98 9.60 12.54; C92 11.80 9.17 12.68; C101 7.41 8.30 12.67; C102 9.16 10.92 12.68; C104 10.05 6.54 12.67; Cl105 9.51 8.60 15.15; Cl106 11.44 11.50 15.16"}, "run_times": ["search for the step's paths with the learned potential PET-MAD and D3(BJ) (106 atoms): 535 s on 16 vCPUs (Intel Xeon).", "starts for a second search with the learned potential PET-MAD and D3(BJ) (106 atoms): 168 s on 8 vCPUs (Intel Xeon).", "searches for saddles and their ends with a learned potential, and not DFT (106 atoms): 12 s on one shared H100.", "r²SCAN+rVV10 relaxation, with the learned potential PET-MAD choosing the steps (104 atoms): 601 s on 16 vCPUs (Intel Xeon 6975P-C).", "a run of the DFT code that needed more memory, 3 runs (104 atoms): 230 to 628 s each on 16 vCPUs (AMD EPYC, Intel Xeon).", "r²SCAN+rVV10 single point, with a search for lower electronic states, 9 runs (104 to 106 atoms): 1,065 to 3,035 s each on 32 vCPUs (AMD EPYC, AMD EPYC 9755, Intel Xeon).", "r²SCAN+rVV10 relaxation of a molecule in the DFT code, with the learned potential PET-MAD choosing the steps (2 atoms): 10 s on 8 vCPUs (AMD EPYC).", "r²SCAN+rVV10 single point of a molecule in the DFT code, with a search for lower electronic states (2 atoms): 13 s on 8 vCPUs (AMD EPYC).", "r²SCAN+rVV10 search for saddles and their ends in the DFT code, with the learned potential PET-MAD choosing the steps, 2 runs (106 atoms): 924 to 2,982 s each on 32 vCPUs (AMD EPYC, Intel Xeon).", "r²SCAN+rVV10 relaxation, with the learned potential PET-MAD choosing the steps, 4 runs (106 atoms): 459 to 533 s each on 32 vCPUs (AMD EPYC 9755).", "rev-vdW-DF2 single point, with a search for lower electronic states, 3 runs (104 to 106 atoms): 652 to 769 s each on 32 vCPUs (AMD EPYC 9755, Intel Xeon).", "RPBE single point, with a search for lower electronic states, 3 runs (104 to 106 atoms): 651 to 1,129 s each on 32 vCPUs (AMD EPYC 9755, Intel Xeon).", "rev-vdW-DF2 single point of a molecule in the DFT code, with a search for lower electronic states (2 atoms): 9 s on 8 vCPUs (AMD EPYC).", "RPBE single point of a molecule in the DFT code, with a search for lower electronic states (2 atoms): 5 s on 8 vCPUs (AMD EPYC).", "r²SCAN+rVV10 force constants by finite differences in the DFT code (106 atoms): 11,774 s on 32 vCPUs (Intel Xeon).", "r²SCAN+rVV10 force constants by finite differences in the DFT code (2 atoms): 23 s on 8 vCPUs (AMD EPYC).", "r²SCAN+rVV10 force constants by finite differences in the DFT code (104 atoms): 14,439 s on 16 vCPUs (Intel Xeon)."]}